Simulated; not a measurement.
{"formula": "Cr4Al11", "space_group": "P-1", "property": "surface energy and work function", "of": {"face": "(1 0 -1)", "termination": "Al, with Al at 0.29 Å and CrAl3 at 0.42 Å beneath it as cut"}, "method": {"name": "r²SCAN on a slab", "program": "dft", "known_error": "In our r²SCAN tests on four faces of Fe and Ni, work functions were 0.25 to 1.0 eV too low, and Fe's mean surface energy matched measurement; other magnets' are untested."}, "notes": ["The slab was started in the crystal's magnetic order, and no other was tried at the face.", "The surface stress is rough: in our test on one face of a metal, it went from 0.8 to 1.9 N/m with the mesh and the thickness.", "The moments are sizes, for each element's outermost atoms, however deep those lie. Each is within a sphere whose radius is about 0.4 of its atom's shortest bond, so a change in that bond at the face changes the value by that alone.", "The cut breaks 25.5 Al–Al (2.72 to 2.96 Å) and 19.6 Cr–Al (2.56 to 2.78 Å) bonds per nm², for the two new faces together.", "The slab is bare and stoichiometric. A learned potential (PET-OMat) chose its cut and starting positions, from which r²SCAN relaxed it. A reconstruction may have been missed, and no other thickness was tried.", "The remaining notes are on the crystal's structure and ground state.", "r²SCAN puts the magnetic metals Cr, Fe and Co too low in energy beside many of their compounds, so one that has been made can seem unstable, most of all where that element is among its competing phases.", "r²SCAN can give a metal moments that are too large, or that the real one lacks, and can choose the wrong order."], "structure": {"cell": {"a": 5.105, "b": 5.2, "c": 8.914, "alpha": 72.89, "beta": 87.64, "gamma": 79.23}, "sites": [["Cr", "2i", 0.3485, 0.8653, 0.6035], ["Cr", "2i", 0.344, 0.6028, 0.134], ["Al", "1a", 0, 0, 0], ["Al", "2i", 0.0785, 0.8466, 0.3246], ["Al", "2i", 0.1505, 0.553, 0.8758], ["Al", "2i", 0.1386, 0.3054, 0.3802], ["Al", "2i", 0.3965, 0.3511, 0.6301], ["Al", "2i", 0.4643, 0.1044, 0.1239]], "relaxed_in": "r²SCAN", "starting_structure": "a calculated one from the Materials Cloud three-dimensional crystals database, as copied in the data set Massive Atomic Diversity", "slab": {"atoms": 60, "thickness_A": 17.4, "surface_cell": {"a": 5.2, "b": 9.96, "gamma": 99.4}}}, "values": {"surface_energy_J_per_m2": 1.37, "work_function_eV": 4.28, "tensile_surface_stress_averaged_over_directions_N_per_m": -0.1, "outer_atoms_move_out_from_slab_middle_A": {"Al": -0.12}, "moment_within_spheres_of_topmost_atoms_μB": {"Cr": 3.11}, "their_moment_within_spheres_in_the_crystal_μB": {"Cr": 2.54}}, "ground_state": {"method": "r²SCAN", "program": "dft", "energy_above_hull_meV_per_atom": 78, "magnetic_order": "antiferromagnetic"}, "run_times": {"this_property": ["The learned potential PET-OMat, first guess at the structure, which DFT may not use (30 atoms): 10 s on 4 vCPUs (Intel Xeon).", "The learned potential PET-OMat, screening and relaxations of candidate slabs, 4 runs: from 44 s (at most 96 atoms, 1 face) to 3.5 min (at most 96 atoms, 13 faces) on 16 vCPUs, summing to 8.3 min.", "r²SCAN relaxation in a fixed cell, 4 runs (spin-polarised, cell with vacuum): from 16 min (60 atoms, 28 k-points, 6 steps) to 3.2 h (90 atoms, 21 k-points, 13 steps) on 16 vCPUs, summing to 5.9 h.", "r²SCAN single point, 5 runs (spin-polarised): from 6.1 min (30 atoms, 572 k-points) to 30 min (60 atoms, 66 k-points, cell with vacuum) on 16 vCPUs, summing to 66 min.", "r²SCAN single point, 2 runs (90 atoms, 44 k-points, spin-polarised, cell with vacuum): 14 min each on 32 vCPUs.", "Together these used 129 vCPU-hours.", "These runs were for 4 cuts of its faces together."]}}